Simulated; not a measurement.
{"formula": "Li3CuHf2Se6", "space_group": "C2/m", "property": "relaxed structure and formation energy", "method": {"name": "r²SCAN", "program": "dft", "known_error": "On compounds other than oxides and halides in our tests, it missed measured formation enthalpies by 0.06 eV per atom and volumes by 1.6% on average. Its competing phases and elements may have used any of our builds. Put on one zero, their energies agreed within 0.13 meV per atom in nine of ten, but about one magnetic run in fifty ended in another state."}, "notes": ["A learned potential took the relaxation's first steps, and DFT finished it. No distortion of lower symmetry was looked for, except any that an order of spins or orbitals brings, so the crystal may be unstable against one.", "The values with spin–orbit coupling rest on a further run, with no atom moved. All the others leave it out.", "The hull is built from a list of measured and predicted phases of these elements, in the same method. Most of those were relaxed by a learned potential and then loosely by DFT, which in a few left the potential's cell as it was.", "In our tests the cohesive energies of 22 transition metals missed by 0.4 eV per atom on average, and a compound carries its elements' errors in proportion.", "A label such as Li1 counts that element's sites, in the structure's order.", "The formation energy is relative to bcc Li, fcc Cu, hcp Hf and trigonal Se.", "Our list of phases has no other structure of this formula, so none was compared.", "r²SCAN puts Cu's and Ag's filled d levels too high, so such a compound's gap is typically 0.6 to 1.1 eV too narrow, and can close."], "caution": "Some of these results are doubtful; see the notes after them.", "structure": {"cell": {"a": 6.618, "b": 11.451, "c": 6.754, "beta": 109.15}, "sites": [["Li", "2a", 0, 0, 0], ["Li", "4g", 0, 0.3315, 0], ["Cu", "2d", 0, 0.5, 0.5], ["Hf", "4h", 0, 0.1667, 0.5], ["Se", "4i", 0.2406, 0, 0.7421], ["Se", "8j", 0.2493, 0.3308, 0.7392]], "relaxed_in": "r²SCAN", "before_relaxation": {"source": "a calculated one from the Alexandria database", "space_group": "C2/m", "cell": {"a": 6.638, "b": 11.476, "c": 6.777, "beta": 109.26}, "sites": [["Li", "2a", 0, 0, 0], ["Li", "4g", 0, 0.3313, 0], ["Cu", "2d", 0, 0.5, 0.5], ["Hf", "4h", 0, 0.1664, 0.5], ["Se", "4i", 0.2412, 0, 0.7439], ["Se", "8j", 0.2489, 0.3314, 0.7398]]}}, "values": {"formation_energy_eV_per_atom": -1.302, "energy_above_hull_meV_per_atom": 59, "cohesive_energy_eV_per_atom": 4.34, "band_gap_eV": 0.68, "gap_is_direct": true, "least_direct_gap_eV": 0.68, "density_g_per_cm3": 6.29, "volume_Å3_per_atom": 20.15, "magnetic_order": "none", "formation_energy_with_spin_orbit_eV_per_atom": -1.3, "band_gap_with_spin_orbit_eV": 0.69, "least_direct_gap_with_spin_orbit_eV": 0.69, "dimensions_of_bonding": 3, "is_polar": false, "nearest_neighbours_Å": {"Hf–Se": 2.67, "Cu–Se": 2.71, "Li–Se": 2.72}, "neighbours": {"Li1": "6 Se (2 at 2.72 and 4 at 2.77 Å) [LiSe₆ octahedron, angles 87 to 93°]", "Li2": "6 Se (2 at 2.72 and 4 at 2.78 Å) [LiSe₆ octahedron, angles 87 to 94°]", "Cu": "6 Se (4 at 2.71 and 2 at 2.73 Å) [CuSe₆ octahedron]", "Hf": "6 Se at 2.67 Å [HfSe₆ octahedron]", "Se1": "2 Hf at 2.67 Å, 3 Li (1 at 2.72 and 2 at 2.78 Å) and 1 Cu at 2.73 Å", "Se2": "2 Hf at 2.67 Å, 1 Cu at 2.71 Å and 3 Li (1 at 2.72, 1 at 2.77 and 1 at 2.78 Å)"}, "shortest_distances_of_other_pairs_Å": {"Li–Li": 3.8, "Cu–Hf": 3.82, "Hf–Hf": 3.82, "Li–Hf": 3.87, "Li–Cu": 3.88}, "lowest_mixture_of_other_formulas": [{"formula": "Li2HfSe3", "space_group": "C2/m", "share_of_atoms": 0.75, "formation_energy_eV_per_atom": -1.529, "structure_is_from": "Alexandria"}, {"formula": "Cu2HfSe3", "space_group": "C2/m", "share_of_atoms": 0.25, "formation_energy_eV_per_atom": -0.857, "structure_is_by_analogy": true}], "energy_above_that_mixture_meV_per_atom": 59}, "notes_on_the_results": {"notes": ["With a gap as narrow as this crystal's, r²SCAN can put the wrong valley lowest, as it does in Ge.", "Through its 6 Se, each Li shares edges with 6 Li, 2 Cu and 4 Hf, and corners with 2 Cu and 4 Hf. Through its 6 Se, Cu shares edges with 6 Li and 6 Hf, and corners with 6 Li. Through its 6 Se, Hf shares edges with 6 Li, 3 Cu and 3 Hf, and corners with 6 Li.", "No moments survive from a start with parallel spins.", "The band gap is direct, at the zone-boundary point k = (0, 1, 0). Here k is in the reciprocal axes of the conventional cell."]}, "run_times": {"relaxation_and_ground_state": ["The learned potential PET-MAD, first guess at the structure, which DFT may not use (12 atoms): 10 s on 4 vCPUs (AMD EPYC).", "r²SCAN single point, 4 runs (12 atoms): from 22 s (36 k-points, spin-polarised) to 49 s (192 k-points) on 4 vCPUs (Intel Xeon), summing to 2.1 min.", "r²SCAN relaxation (12 atoms, 84 k-points, 5 steps): 11 s on 16 vCPUs (Intel Xeon).", "r²SCAN single point with band energies (12 atoms, 96 k-points, bands at 150 k-points): 22 s on 16 vCPUs (Intel Xeon).", "r²SCAN single point with band energies (12 atoms, 96 k-points, bands at 5 k-points): 29 s on 4 vCPUs (Intel Xeon).", "r²SCAN+SOC single point with band energies (12 atoms, 60 k-points, bands at 10 k-points): 22 s on 16 vCPUs (Intel Xeon).", "Together these used 26 vCPU-minutes."]}}